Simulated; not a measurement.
{"formula": "Sb8Se3S9", "space_group": "P-1", "property": "point defect", "of": {"defect": "F on S's site", "site": ["S", "2i", 0.0633, 0.0613, 0.3783]}, "method": {"name": "r²SCAN+rVV10 supercell at one k-point, searched from several starting structures in PBEsol, corrected for its size, and set against HSE06's band edges", "program": "VASP 6.6.1, with our DFT code for the band edges and the permittivity, and pydefect 0.10.1 for the correction", "known_error": "Twenty donors' levels were 0.15 eV from measured ones on average, but the seven deeper than 0.1 eV were 0.4 off and the worst 1.4; formation energies were 0.5 eV off for Schottky and Frenkel pairs, nearly all in halides, and a like calculation of neutral oxygen vacancies was 0.8 eV off."}, "notes": ["Only the nearest neighbours are listed, so longer bonds may be left out.", "The remaining notes are on the crystal's structure and ground state.", "The gap in r²SCAN+rVV10 is typically 20 to 30% too narrow, by our tests."], "values": {"host_band_gap_eV": 1.68, "stable_charges": [1, -1], "further_charges_may_be_stable": true, "transition_levels": [{"charges": "+1/-1", "above_valence_band_eV": 1.21, "below_conduction_band_eV": 0.47}], "formation_energy_with_fermi_level_at_valence_band_top_eV": {"+1": -0.53, "0": 0.77, "-1": 1.9}, "formation_energy_with_fermi_level_in_mid_gap_eV": 0.31, "growth_for_these_energies": {"favours_the_defect": "most", "chemical_potentials_from_elements_at_0_K_eV": {"F": -3.35, "S": -0.53}, "in_equilibrium_with": ["elemental Sb", "solid Sb₂Se₃ from the Materials Project", "solid SbF₃ from the Materials Project"]}, "capture_of_a_carrier": {"charge_before": -1, "captures": "hole", "zero_phonon_line_eV": 1.12, "relaxation_energy_eV": 0.79, "mean_phonon_energy_meV": 11, "huang_rhys_factor": 69.3, "classical_barrier_to_nonradiative_capture_eV": 0.03, "emission_peak_if_radiative_eV": null, "emission_width_at_300_K_eV": null}}, "structure": {"cell": {"a": 7.746, "b": 11.295, "c": 12.222, "alpha": 90.31, "beta": 108.35, "gamma": 90}, "sites": [["Sb", "2i", 0.0511, 0.4671, 0.3536], ["Sb", "2i", 0.113, 0.3342, 0.9701], ["Sb", "2i", 0.1396, 0.8228, 0.5312], ["Sb", "2i", 0.2049, 0.96, 0.1508], ["Sb", "2i", 0.3083, 0.0334, 0.8532], ["Sb", "2i", 0.3606, 0.168, 0.473], ["Sb", "2i", 0.3928, 0.6721, 0.0293], ["Sb", "2i", 0.4448, 0.5336, 0.6462], ["Se", "2i", 0.0186, 0.1958, 0.7832], ["Se", "2i", 0.0961, 0.8691, 0.944], ["Se", "2i", 0.2711, 0.3048, 0.2863], ["S", "2i", 0.0633, 0.0613, 0.3783], ["S", "2i", 0.1461, 0.3757, 0.5458], ["S", "2i", 0.187, 0.5591, 0.1204], ["S", "2i", 0.2284, 0.6893, 0.7044], ["S", "2i", 0.3143, 0.4431, 0.8739], ["S", "2i", 0.3492, 0.6203, 0.4515], ["S", "2i", 0.3983, 0.1231, 0.0468], ["S", "2i", 0.4345, 0.9414, 0.6212], ["S", "2i", 0.4776, 0.8063, 0.2051]], "relaxed_in": "r²SCAN+rVV10", "starting_structure": "an ordered model of a disordered alloy, made by putting other elements into a structure from the Materials Project or the Crystallography Open Database and relaxing it with the learned potential PET-OMat"}, "ground_state": {"method": "r²SCAN+rVV10", "program": "our DFT code", "energy_above_hull_meV_per_atom": 4, "magnetic_order": "none"}, "notes_on_the_results": {"notes": ["Charges from +1 to −1 were calculated, in a supercell of 80 atoms whose images lie 12.2 Å apart. There, at one mean-value k-point, away from Γ, VASP relaxed twelve defect structures with PBEsol, and then, with r²SCAN+rVV10, the best at each charge that the defect held. A relaxation stops, often at its first step in the second functional, once it is predicted to gain under 4 meV more in the first or 8 meV in the second, and that gain is counted. One that runs out of steps may have up to 50 meV left. The size correction (after Kumagai and Oba) uses a static permittivity of 12 to 106 by axis. Of three sites it is on the one that is lowest at a charge of +1, by 0.01 and 0.07 eV in PBEsol. Its other charges were started only there, and on another site its levels may differ. Of the nine sites that S has, only three were calculated.", "Aligned by the mean electrostatic potential, HSE06's valence-band top lies 0.23 eV below r²SCAN+rVV10's, and its conduction-band bottom 0.16 eV above r²SCAN+rVV10's, whose gap is 1.29 eV with the supercell's settings. These values leave out spin–orbit coupling, which narrows the ground state's gap by 0.04 eV. Unless it is said below, a deep level stays put while those edges move, so its depth changes by that edge's shift.", "The level (+1/−1) takes more than one electron at once, but there the charge 0 lies 0.09 eV higher, so near that a negative U isn't shown.", "At a charge of +1, it has 1 Sb at 2.00 Å, where S had 2 Sb at 2.54 Å (of which 1 Sb is now 3.18 Å away), and lies 0.6 Å off the site. At a charge of −1, it has 1 Sb at 2.01 Å, where S had 2 Sb at 2.54 Å (of which 1 Sb is now 3.63 Å away), and lies 1.1 Å off the site, and one Sb atom has moved 0.7 Å towards the defect's site.", "These energies put the crystal 4 meV per atom above its competing phases of other formulas, which is within the functional's error, so it is taken as level with them, which narrows the chemical potentials' range or fixes them.", "At a charge of −1 the defect can capture a hole from the valence-band top, which frees 1.12 eV. The atoms then move, by 10.9 amu^½ Å in mass-weighted distance, and give 0.79 eV to phonons, so the emission peaks at 0.33 eV. Of that relaxation, 0.11 eV is the correction for the cell's size, mostly for the ions' polarisation beyond it. The motion and its forces are only those within the cell. By the forces that set off that motion, the phonons' mean energy is 11 meV, and so the Huang–Rhys factor is 69. That makes the band 0.22 eV wide at half its height in the cold, and 0.48 eV at 300 K. The two states' parabolas cross 0.03 eV up, which is the classical barrier to capture without light. Any error in HSE06's gap passes into these energies. This capture is at the level (0/−1), 1.12 eV above the valence-band top and 0.56 eV below the conduction-band bottom. That isn't among the levels above, since the state at a charge of 0 misses being stable by 0.09 eV where it comes nearest. In that state, with one unpaired electron and 59% of the atoms' spin on one Sb, it has 1 Sb at 2.00 Å, where S had 2 Sb at 2.54 Å (of which 1 Sb is now 3.44 Å away), and lies 0.9 Å off the site. Stiff modes rule the phonons' mean energy, so the Huang–Rhys factor is a lower bound. By these energies so much of what the capture frees goes to phonons that it would hardly give light, so its peak and width are only for information. In our tests in GaN, this method's emission peaks were 0.15 to 0.9 eV too low.", "F₂ is taken as no richer than at 1000 K and 1 bar, and all else is at 0 K. With the Fermi level less than 0.53 eV above the valence-band top its energy is below zero, so it would form until it had pushed the Fermi level back."]}, "run_times": {"this_property": ["Our DFT code, r²SCAN single point, 2 runs (40 atoms): 12 s (12 k-points) and 31 s (45 k-points) on 16 vCPUs (AMD EPYC).", "Our DFT code, r²SCAN single point with band energies, 6 runs (40 atoms): from 18 s (12 k-points, bands at 15 k-points) to 62 s (12 k-points, bands at 69 k-points) on 16 vCPUs (AMD EPYC), summing to 3.8 min.", "Our DFT code, HSE06 single point with band energies (40 atoms, 6 k-points, bands at 5 k-points): 7.8 min on 32 vCPUs (AMD EPYC).", "Our DFT code, r²SCAN DFPT Γ-point phonons, permittivity and Born charges with their ground state (40 atoms, 24 k-points, further k-points of its own for the field's response): 13 min on 16 vCPUs (AMD EPYC).", "Our DFT code, r²SCAN DFPT Γ-point phonons with their ground state (40 atoms, 90 k-points): 33 min on 16 vCPUs (AMD EPYC).", "pydefect, finite-size charge corrections, 17 runs: 2 to 6 s each on 4 vCPUs (AMD EPYC), summing to 53 s.", "Its runs, timed or not, include those on the perfect crystal, and any on an element, but not those behind its hull of competing phases."]}}